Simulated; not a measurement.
{"formula": "HgCd3As2Br2", "space_group": "Pmma", "property": "electric field gradients and quadrupole couplings", "method": {"name": "r²SCAN+rVV10", "program": "dft", "known_error": "These runs use's own PAW data, which differ from the ground state's."}, "notes": ["The gradients are for atoms at rest. Vzz is the tensor's principal value of largest size. A coupling is the size of eQVzz/h, for the isotope's tabulated quadrupole moment Q (Stone, IAEA, INDC(NDS)-0833, 2021). A site's number counts its element's sites in the structure's order.", "Spin–orbit coupling is left out, which can move the gradients at and beside Hg. In our tests it moved some heavy elements' by next to nothing, and Bi's in Bi₂Se₃ by over half.", "We haven't compared a gradient at Hg with measurement, so the known error doesn't cover it.", "The remaining notes are on the crystal's structure and ground state.", "The gap in r²SCAN+rVV10 is typically 20 to 30% too narrow, by our tests."], "values": {"sites": {"Hg": {"Vzz_1e21_V_per_m2": -79.6, "asymmetry": 0.03, "Vzz_axis": "towards a neighbouring As", "isotope": "201Hg", "quadrupole_coupling_size_MHz": 745, "highest_NQR_line_MHz": 373}, "Cd1": {"Vzz_1e21_V_per_m2": -31.0, "asymmetry": 0.02}, "Cd2": {"Vzz_1e21_V_per_m2": -16.5, "asymmetry": 0.47}, "As": {"Vzz_1e21_V_per_m2": 4.87, "asymmetry": 0.15, "isotope": "75As", "quadrupole_coupling_size_MHz": 36.6, "highest_NQR_line_MHz": 18.4}, "Br1": {"Vzz_1e21_V_per_m2": -9.28, "asymmetry": 0.59, "isotope": "79Br", "quadrupole_coupling_size_MHz": 69.3, "highest_NQR_line_MHz": 36.6}, "Br2": {"Vzz_1e21_V_per_m2": -16.0, "asymmetry": 0.08, "isotope": "79Br", "quadrupole_coupling_size_MHz": 120, "highest_NQR_line_MHz": 59.8}}}, "structure": {"cell": {"a": 11.164, "b": 4.682, "c": 9.103}, "sites": [["Hg", "2a", 0, 0, 0], ["Cd", "2e", 0.25, 0, 0.2885], ["Cd", "4j", 0.075, 0.5, 0.7172], ["As", "4i", 0.0228, 0, 0.2747], ["Br", "2f", 0.25, 0.5, 0.5018], ["Br", "2f", 0.25, 0.5, 0.9385]], "relaxed_in": "r²SCAN+rVV10", "starting_structure": "a calculated one, made by putting other elements into a structure from the Materials Project or the Crystallography Open Database and relaxing it with the learned potential PET-OMat"}, "ground_state": {"method": "r²SCAN+rVV10", "program": "dft", "energy_above_hull_meV_per_atom": 26, "magnetic_order": "none"}, "notes_on_the_results": {"notes": ["Among the atoms of Hg, Vzz lies along 2 different directions."]}, "run_times": {"this_property": ["r²SCAN+rVV10 single point with electric field gradients (16 atoms, 84 k-points): 53 s on 4 vCPUs (Intel Xeon)."]}}